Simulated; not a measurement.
{"formula": "GdAlO3", "space_group": "Imma", "property": "effective masses", "method": {"name": "r²SCAN without spin–orbit coupling or phonons, as the bare bands' conductivity masses, averaged over each edge's carriers at 300 K", "program": "Our DFT code and BoltzTraP2 26.3.1", "known_error": "We have no test on magnets or on bands as narrow as its electrons', whose masses depend strongly on the functional, and whose real carriers often hop as small polarons."}, "notes": ["A carrier's mass is the harmonic mean over directions.", "The distance to the next band is the least at one k-point, among the states within 0.1 eV of the edge.", "Spin–orbit coupling on its heavy atoms can change the masses markedly.", "The moments are held in their order, which a real crystal may have lost at 300 K. Another order, even of nearly the same energy, can halve or double a heavy mass.", "Values are capped at 50 mₑ. A heavier mass is only rough, and the interpolation's noise can make it far too light.", "Coordinates of k are in the reciprocal axes of the conventional cell.", "The remaining notes are on the crystal's structure and ground state.", "The gap in r²SCAN is typically 20 to 30% too narrow, by our tests.", "r²SCAN can choose the wrong magnetic order, or give one to a crystal that really has none."], "caution": "Some of these results are doubtful; see the notes after them.", "structure": {"cell": {"a": 5.238, "b": 7.44, "c": 5.287}, "sites": [["Gd", "4e", 0, 0.25, 0.4908], ["Al", "4a", 0, 0, 0], ["O", "4e", 0, 0.25, 0.9221], ["O", "8g", 0.25, 0.0424, 0.25]], "relaxed_in": "r²SCAN", "starting_structure": "a guess, made by putting other elements into another crystal's structure, and relaxing or resizing it with learned potentials"}, "values": {"electron_mass_mₑ": 45, "electron_masses_by_direction_mₑ": {"along b": 16, "along a": "over 50", "along c": "over 50"}, "electron_density_of_states_mass_mₑ": "over 50", "conduction_bottom_at": "zone-boundary point k = (0, 0.5, 0.5)", "distance_to_the_next_conduction_band_of_its_spin_eV": 0.0, "hole_mass_mₑ": 1.9, "hole_masses_by_direction_mₑ": {"along a": 1.6, "along c": 1.8, "along b": 2.5}, "hole_density_of_states_mass_mₑ": 4.0, "effective_density_of_valence_states_at_300_K_per_cm3": 2e+20, "valence_top_at": "zone-boundary point k = (0.5, 0, 0.5)", "distance_to_the_next_valence_band_of_its_spin_eV": 0.01}, "ground_state": {"method": "r²SCAN", "program": "our DFT code", "energy_above_hull_meV_per_atom": 10, "magnetic_order": "antiferromagnetic"}, "repeats": [{"of": "a calculation of effective masses", "report": ["Carrier masses, on the structure that our DFT code relaxed, by BoltzTraP2 on VASP's bands in r²SCAN without spin–orbit coupling, whose gap is 4.35 eV. They are averaged over the carriers in all of a band edge's valleys at 300 K, with one relaxation time. Below, k is in the reciprocal axes of the conventional cell.", "Electrons, whose edge lies at the zone-boundary point k = (0, 0.5, 0.5): 20.1 mₑ along b, 400 along a and 480 along c, with a harmonic mean of 55. Their density-of-states mass, with all bands and valleys, is 56 mₑ. At the edge's own wavevector, the next band of its spin lies 0.08 eV higher. Among the states within 0.1 eV of the edge, that vertical distance falls to zero.", "Holes, whose edge lies at the zone-boundary point k = (0.5, 0, 0.5): 1.63 mₑ along a, 1.78 along c and 2.48 along b, with a harmonic mean of 1.90. Their density-of-states mass, with all bands and valleys, is 3.95 mₑ. At the edge's own wavevector, the next band of its spin lies 0.68 eV lower. Among the states within 0.1 eV of the edge, that vertical distance falls to about 0.01 eV.", "A mass over 50 mₑ is only rough, and the interpolation's noise can make it far too light.", "Each run chooses its own uniform k-mesh, which here has 512 points, so part of any difference from another run may be the mesh's.", "A check of the slopes at some points suggests that the interpolation makes the electrons about 8% too heavy."], "run_times": {"this_calculation": ["BoltzTraP2, band interpolation and Boltzmann transport (10 atoms, 24 bands, 615 irreducible k-points): 29 s on 4 vCPUs (Intel Xeon)."]}}], "notes_on_the_results": {"notes": ["Electrons, whose edge lies at the zone-boundary point k = (0, 0.5, 0.5): 16.2 mₑ along b, 350 along a and 480 along c, with a harmonic mean of 45.1. Their density-of-states mass, with all bands and valleys, is 51 mₑ. At the edge's own wavevector, the next band of its spin lies 0.09 eV higher. Among the states within 0.1 eV of the edge, that vertical distance falls to zero.", "HSE06 puts the conduction bottom at Γ, so the electrons' masses may differ from these.", "The conduction bottom is probably gadolinium's empty 4f level, as it chiefly was in 161 of the 162 similar crystals with such heavy electrons whose edges we analysed. The electrons' masses then depend strongly on where that level falls, and in one repeat a second code's was nearly three times as heavy.", "The remaining notes are on the crystal's structure and ground state.", "The crystal lies 10 meV per atom above another structure of this formula, a measured one (COD 2014561) in space group Pnma."]}, "run_times": {"this_property": ["Our DFT code, r²SCAN single point with band energies, 5 runs (10 atoms, 7×7×7 k-mesh, spin-polarised): from 12 s (bands at 95 k-points) to 23 s (bands at 297 k-points) on 16 vCPUs (AMD EPYC), summing to 87 s.", "BoltzTraP2, band interpolation and Boltzmann transport (10 atoms, 26 bands, 609 irreducible k-points): 23 s on 4 vCPUs (Intel Xeon).", "Together these used 25 vCPU-minutes."]}}